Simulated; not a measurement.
{"formula": "Y2TiZnAs2O2", "space_group": "P-4m2", "property": "relaxed structure and formation energy", "method": {"name": "r²SCAN", "program": "dft", "known_error": "On compounds other than oxides and halides in our tests, it missed measured formation enthalpies by 0.06 eV per atom and volumes by 1.6% on average. Its competing phases and elements may have used any of our builds. Put on one zero, their energies agreed within 0.13 meV per atom in nine of ten, but about one magnetic run in fifty ended in another state."}, "notes": ["A learned potential took the relaxation's first steps, and DFT finished it. No distortion of lower symmetry was looked for, except any that an order of spins or orbitals brings, so the crystal may be unstable against one.", "The hull is built from a list of measured and predicted phases of these elements, in the same method. Most of those were relaxed by a learned potential and then loosely by DFT, which in a few left the potential's cell as it was.", "In our tests the cohesive energies of 22 transition metals missed by 0.4 eV per atom on average, and a compound carries its elements' errors in proportion.", "The states at the Fermi level are averaged over about 0.1 eV.", "A label such as O1 counts that element's sites, in the structure's order.", "Our list of phases has no other structure of this formula, so none was compared."], "caution": "Some of these results are doubtful; see the notes after them.", "values": {"formation_energy_eV_per_atom": -2.11, "energy_above_hull_meV_per_atom": 108, "cohesive_energy_eV_per_atom": 5.34, "band_gap_eV": 0.0, "states_at_fermi_level_per_eV_per_atom": 0.38, "unenhanced_sommerfeld_coefficient_mJ_per_K2_per_mol_of_atoms": 0.9, "density_g_per_cm3": 5.69, "volume_Å3_per_atom": 17.24, "magnetic_order": "antiferromagnetic", "kind_of_order_is_decided_in_this_method": true, "net_moment_μB_per_formula_unit": 0.0, "dimensions_of_bonding": 3, "is_polar": false, "nearest_neighbours_Å": {"Y–O": 2.25, "Ti–As": 2.55, "Zn–As": 2.55}, "neighbours": {"Y": "4 O at 2.25 Å and 4 As at 3.29 Å [1 more As at 3.90 Å]", "Ti": "4 As at 2.55 Å and 4 Zn at 2.79 Å [TiAs₄ tetrahedron, angles 102 to 114°]", "Zn": "4 As at 2.55 Å and 4 Ti at 2.79 Å [ZnAs₄ tetrahedron, angles 102 to 114°]", "As": "2 Ti at 2.55 Å, 2 Zn at 2.55 Å and 4 Y at 3.29 Å", "O1": "4 Y at 2.25 Å", "O2": "4 Y at 2.25 Å"}, "shortest_distances_of_other_pairs_Å": {"Y–Y": 3.52, "Y–Ti": 3.89, "Y–Zn": 3.89, "Ti–Ti": 3.94, "Zn–Zn": 3.94}, "lowest_mixture_of_other_formulas": [{"formula": "Y2TiO5", "space_group": "Pnma", "share_of_atoms": 0.333, "formation_energy_eV_per_atom": -3.742, "structure_is_from": "the Materials Project"}, {"formula": "YAs", "space_group": "Fm-3m", "share_of_atoms": 0.25, "formation_energy_eV_per_atom": -1.816, "structure_is_from": "the Materials Project"}, {"formula": "TiAs", "space_group": "P6_3/mmc", "share_of_atoms": 0.167, "formation_energy_eV_per_atom": -1.06, "structure_is_from": "the Materials Project"}, {"formula": "YZnAsO", "space_group": "P4/nmm", "share_of_atoms": 0.167, "formation_energy_eV_per_atom": -2.036, "structure_is_from": "the Materials Project"}, {"formula": "Zn", "share_of_atoms": 0.083}], "energy_above_that_mixture_meV_per_atom": 108}, "structure": {"cell": {"a": 3.943, "c": 8.87}, "sites": [["Y", "2g", 0, 0.5, 0.3786], ["Ti", "1a", 0, 0, 0], ["Zn", "1b", 0.5, 0.5, 0], ["As", "2g", 0, 0.5, 0.8185], ["O", "1c", 0.5, 0.5, 0.5], ["O", "1d", 0, 0, 0.5]], "relaxed_in": "r²SCAN", "before_relaxation": {"source": "a calculated one from the Open Quantum Materials Database", "space_group": "P-4m2", "cell": {"a": 3.954, "c": 8.834}, "sites": [["Y", "2g", 0, 0.5, 0.3764], ["Ti", "1a", 0, 0, 0], ["Zn", "1b", 0.5, 0.5, 0], ["As", "2g", 0, 0.5, 0.8162], ["O", "1c", 0.5, 0.5, 0.5], ["O", "1d", 0, 0, 0.5]]}}, "notes_on_the_results": {"notes": ["Through its 4 As and 4 O, Y shares faces with 4 Y, edges with 4 Y, 2 Ti and 2 Zn, and corners with 4 Y, 4 Ti and 4 Zn. Through its 4 As, Ti shares edges with 4 Y and 4 Zn, and corners with 8 Y and 4 Ti (Ti–As–Ti 102°). Through its 4 As, Zn shares edges with 4 Y and 4 Ti, and corners with 8 Y and 4 Zn (Zn–As–Zn 102°).", "The formation energy is relative to hcp Y (ferromagnetic in r²SCAN, unlike the real metal; the moments lower that metal by about 40 meV per Y atom), ω-Ti (lower in r²SCAN than its usual form), hcp Zn, black As (not its usual form) and O₂ molecules.", "Only some starts reach its moments, and DFT often gives such a metal moments that the real one lacks, so this one's may not be real."]}, "run_times": {"relaxation_and_ground_state": ["The learned potential PET-MAD, first guess at the structure, which DFT may not use (8 atoms): 12 s on 4 vCPUs (Intel Xeon).", "r²SCAN single point, 13 runs: from 8 s (8 atoms, 294 k-points, light settings) to 46 s (16 atoms, 150 k-points, spin-polarised, light settings) on 4 vCPUs (AMD EPYC), summing to 3.5 min.", "r²SCAN single point, 4 runs (16 atoms, spin-polarised): from 13 s (196 k-points, light settings) to 51 s (384 k-points) on 16 vCPUs (AMD EPYC), summing to 1.8 min.", "r²SCAN relaxation, 7 runs: from 12 s (8 atoms, 768 k-points, 5 steps) to 79 s (16 atoms, 384 k-points, spin-polarised, 5 steps) on 16 vCPUs (AMD EPYC), summing to 2.9 min.", "r²SCAN single point with band energies (16 atoms, 384 k-points, bands at 158 k-points, spin-polarised): 81 s on 16 vCPUs (AMD EPYC).", "Together these used 1.9 vCPU-hours."]}}